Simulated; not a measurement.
{"formula": "Sr2CaYS4", "space_group": "P2/m", "property": "plasma frequency and Fermi velocity", "method": {"name": "r²SCAN", "program": "The DFT code and BoltzTraP2 26.3.1", "known_error": "In our tests on 28 metals, its plasma frequencies missed the measured ones by 13% in the median and were mostly too high, most of all in the magnets Fe and FeSn, at 1.7 and 2.6 times the measured."}, "notes": ["BoltzTraP2 interpolated the bands from 793 irreducible k-points. The sums over the Fermi surface are at 300 K, without spin–orbit coupling. The plasma frequency is Drude's, unscreened. All electrons are taken to have one mean free path λ, which isn't calculated. Correlations that make electrons heavier are left out."], "structure": {"cell": {"a": 7.087, "b": 4.08, "c": 7.145, "beta": 109.2}, "sites": [["Sr", "1a", 0, 0, 0], ["Sr", "1e", 0.5, 0.5, 0], ["Ca", "1f", 0, 0.5, 0.5], ["Y", "1g", 0.5, 0, 0.5], ["S", "2m", 0.2491, 0, 0.7321], ["S", "2n", 0.2606, 0.5, 0.2697]], "relaxed_in": "r²SCAN", "starting_structure": "a calculated one from the Alexandria database"}, "values": {"plasma_frequency_eV": 3.45, "rms_fermi_velocity_1e5_m_per_s": 6.93, "resistivity_times_mean_free_path_1e-16_ohm_m2": 28.8, "lowest_plasma_frequency_eV": 3.22, "highest_plasma_frequency_eV": 3.65, "resistivity_times_mean_free_path_along_best_axis_1e-16_ohm_m2": 26.5, "resistivity_times_mean_free_path_along_worst_axis_1e-16_ohm_m2": 33.2}, "ground_state": {"method": "r²SCAN", "program": "dft", "energy_above_hull_meV_per_atom": 28, "magnetic_order": "none"}, "notes_on_the_results": {"notes": ["The plasma frequency is 3.65 eV along b, 3.47 at 5° from [101] and 3.22 at 5° from [10−1], with a root mean square of 3.45. On their own k-mesh, these sums have 0.23 states per eV and atom at the Fermi level.", "The resistivity times λ is 26.5 × 10⁻¹⁶ Ω m² along b, 27.5 at 2° from [101] and 33.2 at 2° from [10−1], with a harmonic mean of 28.8."]}, "run_times": {"this_property": ["r²SCAN single point with band energies, 5 runs (8 atoms, 240 k-points): from 7 s (bands at 113 k-points) to 16 s (bands at 793 k-points) on 16 vCPUs (AMD EPYC), summing to 52 s.", "BoltzTraP2, band interpolation and Boltzmann transport, 3 runs (8 atoms, 2 bands): from 3 s (288 irreducible k-points) to 4 s (793 irreducible k-points) on 4 vCPUs (AMD EPYC), summing to 11 s.", "Together these used 15 vCPU-minutes."]}}